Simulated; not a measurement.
{"material": "amorphous Si₅₈N₄₂ at 2.800 g/cm³", "family": "covalent amorphous films", "design": {"base": "Si", "second": "N", "second_percent": 42, "third": null, "third_percent": 0, "fourth": null, "fourth_percent": 0, "packing": 101}, "nominal_atomic_percent": {"N": 42.0, "Si": 58.0}, "method": "One cell of this glass, which learned potentials quenched from the melt and DFT then relaxed. One cell's values scatter about the glass's. Springs hindered gas molecules from forming while it was hot, and where there is Si they also hinder any O from bonding to C or H. The density is an input. So fast a quench leaves far more dangling bonds than a real film has, and the composition may really crystallise or unmix. VASP then calculated the cells in r²SCAN+rVV10 at one k-point, without spin. A cell counts as relaxed if no force is over 0.15 eV/Å. A learned potential proposes how the ions follow a strain or a field, and directions in which it slides are pinned. That can leave one cell's modulus a fifth too high. The moduli are Voigt's averages, an upper bound. Neighbours are counted within 0.4 Å of the sum of their covalent radii but not across four-membered rings, and their means are over the atoms other than hydrogen. The mean bond length averages each kind of bond's median, and leaves out bonds to hydrogen. The formation energy is from the elements' crystals and molecules, whose runs had their own cutoff and k-meshes, with no correction. The electrons' responses are plain r²SCAN's. The spectrum is of independent electrons on a finer mesh, with the empty bands raised by HSE06's shift. The index is at 633 nm, from ε∞ in a finite field, with that spectrum's dispersion. A defect's absorption can pull a cell's index below √ε∞.", "check_against_measurements": {"summary": "Against measurements on deposited films, at their measured densities, this method's mean error, and its root-mean-square error in a change, were: Young's modulus 15% high and 31% (9 cases, and 4 with no value); index 31% high and 76% (10 cases, and 7 with no value); dielectric constant κ 4% low and 23% (13 cases, and 1 with no value). Over amorphous materials of all sorts, they were 1% high and 2% for 50 bond lengths, and 1% high and 13% for 53 coordination numbers. The index did no better than predicting no change. No formation energy or thermal conductivity was compared.", "properties": {"Young's modulus": {"bar": "missed, with an error in a change of 31%, against a bar of 22% and 143% for predicting no change", "least_change_taken_as_resolved": "37%"}, "dielectric constant κ": {"bar": "missed, with an error in a change of 23%, against a bar of 15% and 40% for predicting no change", "least_change_taken_as_resolved": "27%"}, "mean bond length": {"bar": "missed, with an error in a change of 2.7% among films, against a bar of 2% and 22% for predicting no change", "least_change_taken_as_resolved": "4%"}, "mean coordination number": {"bar": "missed, with an error in a change of 13% (15% among films), against a bar of 10% and 69% for predicting no change", "least_change_taken_as_resolved": "17%"}}, "failed": {"refractive index": "an error in a change of 76%, against a bar of 3.5% and 18% for predicting no change"}}, "atoms_in_the_cell": {"N": 42, "Si": 58}, "density_g_per_cm3": 2.8, "youngs_modulus_gpa": 208.573, "mean_coordination": 3.58, "mean_bond_length_angstrom": 1.933, "formation_energy_ev_per_atom": -0.658, "pressure_gpa": -1.732, "bulk_modulus_gpa": 136.188, "shear_modulus_gpa": 83.781, "failures": [], "structure_from_the_learned_potential": {"cubic_cell_side_angstrom": 10.956, "positions_angstrom": {"N": [[1.085, 4.498, 6.402], [6.161, 8.323, 3.08], [5.007, 7.188, 0.089], [6.111, 10.028, 0.677], [8.101, 10.25, 5.45], [10.904, 2.999, 3.373], [1.878, 6.412, 8.169], [1.981, 1.275, 0.598], [7.101, 5.639, 9.386], [0.792, 10.059, 10.252], [0.052, 5.612, 10.136], [6.293, 5.603, 4.143], [6.347, 0.233, 3.331], [10.375, 7.973, 0.674], [10.319, 5.922, 4.65], [3.837, 1.12, 2.875], [8.63, 4.24, 3.073], [5.68, 8.742, 5.993], [9.447, 3.63, 8.742], [10.27, 8.476, 5.925], [8.602, 7.01, 2.735], [8.745, 1.362, 3.79], [2.051, 7.169, 0.403], [7.927, 7.92, 7.37], [10.396, 0.603, 1.432], [6.011, 3.099, 2.84], [0.014, 5.511, 1.953], [9.031, 9.971, 10.184], [1.558, 9.758, 1.856], [7.645, 7.902, 0.198], [6.697, 5.601, 1.491], [3.937, 7.369, 4.456], [8.485, 9.73, 2.223], [10.672, 3.205, 0.441], [10.125, 6.056, 7.352], [6.655, 1.849, 5.805], [10.506, 8.042, 8.774], [2.208, 3.629, 2.011], [1.235, 3.182, 9.103], [9.456, 3.5, 5.765], [1.223, 7.997, 3.856], [10.721, 10.472, 3.991]], "Si": [[0.345, 7.308, 5.127], [5.232, 2.966, 5.845], [6.597, 10.741, 8.488], [9.323, 2.988, 4.052], [7.147, 9.343, 6.641], [1.592, 1.464, 6.163], [4.143, 3.71, 7.85], [2.691, 8.527, 1.386], [10.816, 3.924, 9.83], [10.619, 0.591, 7.286], [3.536, 10.686, 4.064], [7.375, 0.723, 4.676], [7.701, 3.906, 9.168], [3.467, 5.963, 8.725], [1.327, 9.702, 3.557], [9.536, 0.058, 2.8], [2.848, 9.765, 7.335], [7.555, 2.577, 0.176], [0.459, 3.828, 1.903], [9.347, 2.591, 7.285], [2.718, 7.171, 3.28], [1.032, 1.802, 3.947], [4.67, 8.926, 0.142], [3.995, 6.346, 5.855], [4.382, 2.633, 9.932], [7.145, 1.955, 7.539], [0.925, 10.895, 0.789], [3.278, 5.015, 2.34], [5.735, 1.096, 0.163], [2.489, 1.887, 2.142], [0.41, 6.546, 0.612], [5.46, 1.49, 2.433], [9.717, 1.756, 0.305], [9.599, 7.71, 7.329], [4.522, 9.771, 8.918], [6.819, 6.611, 7.863], [10.403, 4.921, 6.042], [7.259, 3.998, 1.978], [9.872, 10.101, 5.545], [3.534, 6.153, 0.142], [6.764, 9.798, 2.373], [4.991, 8.711, 4.387], [6.868, 6.693, 2.932], [1.833, 6.076, 6.459], [7.385, 9.465, 10.351], [10.422, 8.964, 10.189], [6.63, 6.49, 10.949], [5.123, 4.28, 3.751], [1.429, 10.881, 8.838], [9.25, 0.515, 9.284], [2.224, 1.902, 9.919], [8.864, 8.145, 1.475], [9.633, 5.694, 3.094], [3.722, 0.667, 6.158], [1.839, 3.35, 7.447], [0.26, 6.475, 8.685], [4.832, 7.86, 7.452], [6.099, 5.281, 5.901]]}}, "structure_relaxed_by_dft": {"cubic_cell_side_angstrom": 10.956, "positions_angstrom": {"N": [[1.054, 4.511, 6.362], [6.223, 8.273, 3.17], [5.031, 7.198, 0.063], [6.243, 9.794, 0.831], [8.124, 10.306, 5.466], [10.895, 2.886, 3.332], [1.839, 6.381, 8.154], [1.956, 1.28, 0.569], [7.036, 5.677, 9.344], [0.792, 10.045, 10.232], [0.049, 5.572, 10.126], [6.278, 5.551, 4.138], [6.374, 0.215, 3.292], [10.439, 7.919, 0.7], [10.306, 5.917, 4.634], [3.829, 1.065, 2.874], [8.636, 4.192, 3.048], [5.683, 8.832, 5.962], [9.41, 3.66, 8.689], [10.28, 8.514, 5.91], [8.606, 6.939, 2.729], [8.741, 1.337, 3.757], [2.075, 7.129, 0.382], [7.92, 7.965, 7.342], [10.366, 0.577, 1.387], [6.006, 3.057, 2.802], [0.013, 5.442, 1.941], [9.05, 9.876, 10.311], [1.573, 9.738, 1.821], [7.744, 7.772, 0.216], [6.685, 5.558, 1.492], [3.915, 7.373, 4.462], [8.575, 9.643, 2.317], [10.61, 3.162, 0.408], [10.09, 6.069, 7.322], [6.623, 1.887, 5.736], [10.492, 8.024, 8.776], [2.199, 3.586, 2.017], [1.107, 3.11, 9.022], [9.453, 3.467, 5.746], [1.204, 8.011, 3.856], [10.838, 10.637, 3.99]], "Si": [[0.311, 7.309, 5.119], [5.201, 2.998, 5.781], [6.794, 10.822, 8.521], [9.325, 2.953, 4.036], [7.152, 9.405, 6.647], [1.599, 1.452, 6.125], [4.053, 3.734, 7.761], [2.708, 8.491, 1.36], [10.756, 3.896, 9.8], [10.664, 0.584, 7.334], [3.559, 10.644, 4.053], [7.366, 0.745, 4.65], [7.67, 3.97, 9.085], [3.396, 5.867, 8.737], [1.398, 9.699, 3.528], [9.542, 0.049, 2.778], [3.418, 10.013, 7.789], [7.517, 2.625, 0.085], [0.435, 3.754, 1.883], [9.324, 2.556, 7.275], [2.693, 7.16, 3.278], [0.921, 1.577, 3.909], [4.774, 8.95, 0.254], [4.004, 6.36, 5.886], [4.109, 3.098, 9.961], [7.096, 2.013, 7.478], [0.92, 10.885, 0.763], [3.263, 4.985, 2.325], [5.475, 1.497, 0.031], [2.464, 1.837, 2.143], [0.443, 6.484, 0.61], [5.447, 1.441, 2.388], [9.662, 1.704, 0.243], [9.589, 7.729, 7.317], [4.726, 10.643, 9.579], [6.753, 6.697, 7.849], [10.369, 4.914, 6.024], [7.257, 3.963, 1.96], [9.904, 10.172, 5.581], [3.578, 6.123, 0.123], [6.844, 9.725, 2.44], [4.998, 8.696, 4.357], [6.873, 6.641, 2.944], [1.822, 6.077, 6.436], [7.411, 9.356, 10.46], [10.454, 8.912, 10.22], [6.642, 6.465, 0.001], [5.09, 4.238, 3.724], [1.477, 10.825, 8.822], [9.151, 0.342, 9.294], [2.15, 1.919, 9.878], [8.92, 8.075, 1.493], [9.64, 5.64, 3.078], [3.742, 0.665, 6.133], [1.763, 3.335, 7.4], [0.221, 6.449, 8.675], [4.767, 7.998, 7.348], [6.109, 5.258, 5.914]]}}, "run_times": ["melt and quenches on learned NEPs in LAMMPS, and an anneal on PET-MAD-S 1.6, 6 runs (100 atoms): 3,886 to 5,588 s each on 4 vCPUs (AMD EPYC).", "r²SCAN+rVV10 relaxation in VASP, 6 runs (100 atoms): 448 to 1,775 s each on 16 vCPUs (AMD EPYC, Intel Xeon).", "r²SCAN response to a field in VASP, 3 runs (100 atoms): 1,472 to 1,981 s each on 16 vCPUs (AMD EPYC).", "r²SCAN+rVV10 force constants in VASP, 3 runs (100 atoms): 628 to 820 s each on 16 vCPUs (AMD EPYC, Intel Xeon).", "r²SCAN+rVV10 elastic constants in VASP, 6 runs (100 atoms): 889 to 2,487 s each on 16 vCPUs (AMD EPYC).", "HSE06 levels in VASP, 4 runs (100 atoms): 69 to 192 s each on 16 vCPUs (AMD EPYC, Intel Xeon).", "r²SCAN optical spectrum in VASP, 4 runs (100 atoms): 334 to 538 s each on 16 vCPUs (AMD EPYC).", "r²SCAN response to a field in VASP, with no result: 89 s on 16 vCPUs (AMD EPYC)."]}